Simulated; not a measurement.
{"fragment": "CH3C(O)2CHC(CH2)O", "formula": "C5H6O3", "face": "Rh(211)", "about": "Part of a network of reactions for the thermal atomic layer deposition of Rh on itself. The slab was cut from the crystal at rev-vdW-DF2's lattice (a = 3.811 Å), and is 8.4 Å thick, with its lowest 50% of atoms held. It has (111) terraces three atoms wide, between (100) steps. In rev-vdW-DF2's tests of this slab with Cl, CO and an adatom, a finer k-mesh than the energies' moved an energy of adsorption by up to 0.02 eV (1.3%), a wider cell (where the site was the same) by 0.006 eV (0.4%), and more held layers by 0.03 eV (1.7%), where the percentages are of those energies' mean size. The clean slab has no moment in rev-vdW-DF2, but r²SCAN+rVV10 has a magnetic state that is 2 meV an atom lower, which isn't used.", "method": "Plane-wave PAW DFT. rev-vdW-DF2 made the structures and vibrations, from starts that learned potentials proposed, and r²SCAN+rVV10, optB88-vdW and RPBE are single points on those structures. optB88-vdW is close kin to rev-vdW-DF2, so their agreement shows little, and RPBE has no dispersion, so it binds large fragments too weakly. A star marks what is adsorbed. Each fragment is alone in its cell on a clean face, where a film that grows is crowded and rough. Energies are electronic, with no zero-point energy unless they say so. The slab is Rh72, with its lowest 36 atoms held, in a cell of 1.07 nm² by 25 Å, with a dipole correction. Its k-mesh is 2×2 shifted for structures and 3×3 for energies, which are extrapolated from a Gaussian smearing of 0.2 eV. Each energy had a search for lower electronic states. rev-vdW-DF2's also tested for a magnet, and the other methods have spin only where it found one. Free molecules and solids were relaxed in rev-vdW-DF2 too, in cells and meshes of their own, and each method has one cutoff for them and the slab. Atoms count as bonded within 1.22 times the sum of their covalent radii plus 0.1 Å, and hollows of different stacking aren't told apart. Wavenumbers are with the slab held still, so by the reduced mass the stretch of a bond to one of its atoms is too low, by up to about half where that atom is much the lighter.", "search": "The learned potential PET-MAD relaxed 112 starts, which were made by docking it at random sites. It then tried 96 changes to the lowest. Another learned potential relaxed 144 more starts. DFT relaxed 2 of the proposed structures.", "known_errors": ["Against 9 binding energies of H, O and small molecules on Ru, Rh and Ir, derived from measurements, the mean absolute error was 0.33 eV (29% of the mean size) in rev-vdW-DF2, 0.49 (43%) in r²SCAN+rVV10, 0.33 (29%) in optB88-vdW and 0.29 (25%) in RPBE. In rev-vdW-DF2, all of them were too strong. RPBE's error is mostly that of NH₃ and two alkanes, which it binds too weakly or not at all. In rev-vdW-DF2, 7 differences between them of over 0.2 eV (0.61 on average) were 25% off, and 100% had the right sign. So rev-vdW-DF2 missed our pass mark (0.2 eV and 25%, with differences under 50% off and 85% right in sign). Trends between faces are barely tested. No measured case had a halogen, a precursor or a large ligand, or was on Mo or a compound.", "A random 75 early fragments were searched again, about three times as hard and from another seed. In rev-vdW-DF2 that found a state over 0.1 eV lower (3% of a mean formation energy) in 6 of them, by at most 0.8 eV. The larger ones among them had had about 50 to 65 starts on PET-MAD, where later ones have 112."], "first_starts_that_became_something_else_on_PET-MAD": {"CH3C(O)CHC(CH2)O* + O*": 19, "cyclo[C(O)CH(C(CH3)(O)2)CH2]*": 4, "CH3C(O)2CC(CH2)O* + H*": 1, "CH3C(O)O* + CH2C(CH)O*": 1, "others": 4}, "formation_energy_eV": {"reaction": "5 CH4(g) + 3 H2O(g) → CH3C(O)2CHC(CH2)O* + 10 H2(g)", "rev-vdW-DF2": 4.6, "r²SCAN+rVV10": 4.78, "optB88-vdW": 4.48, "RPBE": 7.92, "range": "3.44 eV, 63% of their mean size (0.30 eV without RPBE)", "signs": "agree"}, "in_rev-vdW-DF2": {"bonded": "C to 1 Rh (×2); O to 1 Rh; O to 2 Rh (×2)", "bonds_to_the_slab_Å": {"C1–Rh(s)": [2.14], "O5–Rh(s)": [2.04], "C6–Rh(s)": [2.12], "O13–Rh(s)": [2.09, 2.12], "O14–Rh(s)": [2.05, 2.11]}, "own_bonds_Å": {"C1–C4": 1.45, "C4–O5": 1.32, "C4–C6": 1.47, "C6–C8": 1.53, "C8–C9": 1.53, "C8–O13": 1.43, "C8–O14": 1.42}, "bader_charge_e": -1.32, "bader_charges_e": {"C1": -0.11, "C4": 0.63, "O5": -1.03, "C6": -0.1, "C8": 0.94, "C9": 0.02, "O13": -0.93, "O14": -0.96}, "work_function_eV": {"clean": 5.15, "with_it": 4.82}, "d_band_centre_of_the_bonded_atoms_when_clean_eV": -1.75, "largest_move_of_a_slab_atom_Å": 0.12, "wavenumbers_cm-1": "99 129 172 203 224 233 283 320 353 390 427 441 477 498 546 585 634 650 730 779 803 863 883 931 936 990 1038 1068 1139 1198 1257 1314 1340 1395 1422 1424 2942 2993 2998 3016 3037 3095", "poses_and_their_eV_above_it_on_the_structures_mesh": [["C to 1 Rh (×2); O to 1 Rh; O to 2 Rh (×2)", 0.0], ["C to 1 Rh (×3); O to 1 Rh; O to 2 Rh (×2)", 0.44]], "structure_Å": "C1 0.00 0.00 1.49; H2 0.96 0.02 2.01; H3 -0.57 -0.92 1.60; C4 -0.71 1.26 1.58; O5 -0.02 2.34 1.89; C6 -2.15 1.45 1.34; H7 -2.54 2.33 1.86; C8 -3.14 0.28 1.39; C9 -3.48 -0.15 2.81; H10 -2.57 -0.47 3.34; H11 -4.19 -0.98 2.78; H12 -3.93 0.69 3.35; O13 -4.35 0.72 0.76; O14 -2.57 -0.82 0.70; Rh(s) 0.31 0.26 -0.61; Rh(s) 0.62 2.88 0.03; Rh(s) -1.81 2.03 -0.67; Rh(s) -4.23 1.18 -1.31; Rh(s) -5.72 -0.66 0.02; Rh(s) -2.14 -0.56 -1.35; Rh(s) -3.66 -2.42 0.02"}, "run_times": ["a search for a fragment's poses with the learned potential PET-MAD (86 atoms): 830 s on 16 vCPUs (Intel Xeon).", "relaxations with a learned potential, and not DFT (86 atoms): 27 s on one shared H100.", "rev-vdW-DF2 relaxation of a slab, 3 runs (72 to 86 atoms): 34 to 181 s each on 16 vCPUs (AMD EPYC, Intel Xeon).", "rev-vdW-DF2 single point on a slab, with a search for lower electronic states, 3 runs (72 to 86 atoms): 25 to 418 s each on 16 vCPUs (AMD EPYC).", "r²SCAN+rVV10 single point on a slab, with a search for lower electronic states, 2 runs (72 to 86 atoms): 122 to 303 s each on 16 vCPUs (AMD EPYC, Intel Xeon).", "optB88-vdW single point on a slab, with a search for lower electronic states, 2 runs (72 to 86 atoms): 38 to 347 s each on 16 vCPUs (AMD EPYC, Intel Xeon).", "RPBE single point on a slab, with a search for lower electronic states, 2 runs (72 to 86 atoms): 29 to 43 s each on 16 vCPUs (AMD EPYC).", "rev-vdW-DF2 force constants of an adsorbate by finite differences in the DFT code, 3 runs (86 atoms): 564 to 1,121 s each on 16 vCPUs (AMD EPYC, Intel Xeon)."]}